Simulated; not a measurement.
{"formula": "Ta4Nb3W2", "space_group": "C2/m", "property": "Bader charges", "method": {"name": "r²SCAN, with Bader's analysis of the density", "program": "our DFT code", "known_error": "In our tests on over 100 crystals, our DFT code's and VASP's mean charges of an element differed by 0.01 e in the median, and by about 0.3 e at most, in perchlorates, where our DFT code's match a calculation with all the electrons."}, "notes": ["Sites are numbered by element in the order of the structure's list, and are given only where an element's atoms differ by 0.05 e or more.", "A Bader charge is not an oxidation state: in a salt it's usually smaller, and in an alloy it also counts how the atoms share the space.", "Our own script averages the atoms' charges, and gives any maximum of the density on a bond between two like atoms of a non-metal or metalloid to those atoms.", "Electrons between the atoms, as in an electride, count as an atom's unless the density has a maximum there.", "The values leave out spin–orbit coupling."], "structure": {"cell": {"a": 13.965, "b": 3.252, "c": 7.307, "beta": 108.63}, "sites": [["Ta", "4i", 0.2212, 0, 0.3258], ["Ta", "4i", 0.444, 0, 0.6646], ["Nb", "2a", 0, 0, 0], ["Nb", "4i", 0.1124, 0, 0.6744], ["W", "4i", 0.3315, 0, 0.0011]], "relaxed_in": "r²SCAN", "starting_structure": "a calculated one from the Alexandria database"}, "values": {"mean_charges_e": {"Ta": 0.08, "Nb": 0.33, "W": -0.66}, "charges_of_unlike_sites_e": {"Ta1": 0.18, "Ta2": -0.01, "Nb1": 0.41, "Nb2": 0.29}, "mean_basin_volumes_Å3": {"Ta": 17.6, "Nb": 16.0, "W": 19.4}}, "ground_state": {"method": "r²SCAN", "program": "our DFT code", "energy_above_hull_meV_per_atom": 37, "magnetic_order": "none"}, "run_times": {"this_property": ["Our DFT code, r²SCAN single point with Bader charges (9 atoms, 525 k-points): 17 s on 16 vCPUs (AMD EPYC)."]}}